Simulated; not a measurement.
{"fragment": "CH3CH2CH2", "formula": "C3H7", "face": "CoSi₂(110)", "about": "Part of a network of reactions for the thermal atomic layer deposition of CoSi2 on itself. The slab was cut from the crystal at rev-vdW-DF2's lattice (a = 5.349 Å), and is 7.6 Å thick, with its lowest 60% of atoms held and Co and Si outermost. In rev-vdW-DF2 its surface energy is 16% above that of the lowest face that was tried, (111), at chemical potentials midway between those of the film's equilibria with its two neighbouring solids. In rev-vdW-DF2's tests of this slab with Cl, CO and an adatom, a finer k-mesh than the energies' moved an energy of adsorption by up to 0.03 eV (1.8%), a wider cell (where the site was the same) by 0.02 eV (1.3%), and more held layers by 0.03 eV (1.8%), where the percentages are of those energies' mean size.", "method": "Plane-wave PAW DFT. rev-vdW-DF2 made the structures and vibrations, from starts that learned potentials proposed, and r²SCAN+rVV10, optB88-vdW and RPBE are single points on those structures. optB88-vdW is close kin to rev-vdW-DF2, so their agreement shows little, and RPBE has no dispersion, so it binds large fragments too weakly. A star marks what is adsorbed. Each fragment is alone in its cell on a clean face, where a film that grows is crowded and rough. Energies are electronic, with no zero-point energy unless they say so. The slab is Co30Si60, with its lowest 54 atoms held, in a cell of 1.21 nm² by 25 Å, with a dipole correction. Its k-mesh is 2×2 shifted for structures and 3×3 shifted for energies, which are extrapolated from a Gaussian smearing of 0.2 eV. Each energy had a search for lower electronic states. rev-vdW-DF2's also tested for a magnet, and the other methods have spin only where it found one. Free molecules and solids were relaxed in rev-vdW-DF2 too, in cells and meshes of their own, and each method has one cutoff for them and the slab. Atoms count as bonded within 1.22 times the sum of their covalent radii plus 0.1 Å, and hollows of different stacking aren't told apart. Wavenumbers are with the slab held still, so by the reduced mass the stretch of a bond to one of its atoms is too low, by up to about half where that atom is much the lighter.", "search": "The learned potential PET-MAD relaxed 112 starts, which were made by docking it at random sites. It then tried 64 changes to the lowest. Another learned potential relaxed 144 more starts. DFT relaxed 5 of the proposed structures.", "known_errors": ["Against 9 binding energies of H, O and small molecules on Ru, Rh and Ir, derived from measurements, the mean absolute error was 0.33 eV (29% of the mean size) in rev-vdW-DF2, 0.49 (43%) in r²SCAN+rVV10, 0.33 (29%) in optB88-vdW and 0.29 (25%) in RPBE. In rev-vdW-DF2, all of them were too strong. RPBE's error is mostly that of NH₃ and two alkanes, which it binds too weakly or not at all. In rev-vdW-DF2, 7 differences between them of over 0.2 eV (0.61 on average) were 25% off, and 100% had the right sign. So rev-vdW-DF2 missed our pass mark (0.2 eV and 25%, with differences under 50% off and 85% right in sign). Trends between faces are barely tested. No measured case had a halogen, a precursor or a large ligand, or was on Mo or a compound.", "A random 75 early fragments were searched again, about three times as hard and from another seed. In rev-vdW-DF2 that found a state over 0.1 eV lower (3% of a mean formation energy) in 6 of them, by at most 0.8 eV. The larger ones among them had had about 50 to 65 starts on PET-MAD, where later ones have 112."], "first_starts_that_became_something_else_on_PET-MAD": {"CH3CHCH2* + H*": 1}, "formation_energy_eV": {"reaction": "3 CH4(g) → CH3CH2CH2* + 2.5 H2(g)", "rev-vdW-DF2": 1.29, "r²SCAN+rVV10": 1.4, "optB88-vdW": 1.21, "RPBE": 2.28, "range": "1.07 eV, 69% of their mean size (0.19 eV without RPBE)", "signs": "agree"}, "in_rev-vdW-DF2": {"bonded": "C to 1 Si", "bonds_to_the_slab_Å": {"C1–Si(s)": [1.94]}, "own_bonds_Å": {"C1–C4": 1.53, "C4–C7": 1.52}, "bader_charge_e": -0.58, "bader_charges_e": {"C1": -0.64, "C4": 0.06, "C7": 0.02}, "work_function_eV": {"clean": 5.09, "with_it": 4.66}, "largest_move_of_a_slab_atom_Å": 0.29, "poses_and_their_eV_above_it_on_the_structures_mesh": [["C to 1 Si", 0.0], ["C to 1 Si", 0.04], ["C to 1 Si; H to 1 Co", 0.08], ["C to 1 Si", 0.14]], "structure_Å": "C1 0.00 0.00 1.91; H2 -0.14 -1.09 2.06; H3 -0.99 0.48 2.02; C4 0.97 0.57 2.96; H5 0.67 0.18 3.95; H6 1.99 0.19 2.77; C7 0.97 2.08 3.01; H8 1.33 2.52 2.03; H9 1.67 2.47 3.76; H10 -0.03 2.50 3.20; Si(s) 0.59 0.21 0.07"}, "run_times": ["a search for a fragment's poses with the learned potential PET-MAD (100 atoms): 701 s on 16 vCPUs (AMD EPYC).", "relaxations with a learned potential, and not DFT (100 atoms): 21 s on one shared H100.", "rev-vdW-DF2 relaxation of a slab, 6 runs (90 to 100 atoms): 25 to 476 s each on 16 vCPUs (AMD EPYC, Intel Xeon).", "rev-vdW-DF2 single point on a slab, with a search for lower electronic states, 3 runs (90 to 100 atoms): 59 to 827 s each on 16 vCPUs (AMD EPYC, Intel Xeon).", "r²SCAN+rVV10 single point on a slab, with a search for lower electronic states, 2 runs (90 to 100 atoms): 132 to 504 s each on 16 vCPUs (AMD EPYC, Intel Xeon).", "optB88-vdW single point on a slab, with a search for lower electronic states, 2 runs (90 to 100 atoms): 75 to 154 s each on 16 vCPUs (AMD EPYC, Intel Xeon).", "RPBE single point on a slab, with a search for lower electronic states, 2 runs (90 to 100 atoms): 38 to 93 s each on 16 vCPUs (AMD EPYC, Intel Xeon).", "rev-vdW-DF2 force constants of an adsorbate by finite differences in the DFT code, 2 runs (100 atoms): 452 to 873 s each on 16 vCPUs (Intel Xeon)."]}